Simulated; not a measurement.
{"series": "Ions by the loss of CO from W(CO)ₙ(PH3), in the gas", "what_changes": "the number of CO ligands, n", "about": "These values are gathered from the members' own records, and the series may have further members that aren't given here. A pair of members is compared in the methods that have both. The methods disagree on it if two put it in opposite orders, each by more than any stated margin, and it's otherwise too close to tell if one is within that margin. Signs are counted likewise. A percentage is null where the mean size is within the margin. Agreement between methods doesn't show that they're right.", "quantities": [{"quantity": "the threshold at 0 K of dissociative ionisation, in eV", "methods_and_checks": ["A threshold is the least energy that an electron has to bring for the parts at rest, with no barrier or resonance calculated, and a negative one means that the step gives out energy. Single points in PySCF, in a triple-zeta basis with diffuse functions (quadruple zeta for CCSD(T)), on ωB97X-D3(BJ) structures, with a shared spin–orbit shift and, unless the value is vertical, zero-point energy. A member may never have been made. Each ion has the lowest form that any start reached. Other isomers weren't searched for, and may lie lower. The check that follows covers only the members that are marked as within it. On 16 measured thresholds of dissociative ionisation (of halomethanes, three hydrides and three carbonyls), ωB97M-V is off by a mean of 0.25 eV (2.1%), which passes the limit of 3% that was set beforehand, as do its trends."], "agreement": {"margin": 0.05, "all methods": {"on_each_pair's_order": {"agree": 9, "disagree": 0, "too_close_to_tell": 1}}, "PBE0-D3(BJ) against ωB97M-V": {"on_each_pair's_order": {"agree": 9, "disagree": 0, "too_close_to_tell": 1}, "mean_difference": 0.558, "mean_absolute_difference_as_percent_of_the_mean_size": 6.4}, "r²SCAN-D4 against ωB97M-V": {"on_each_pair's_order": {"agree": 9, "disagree": 0, "too_close_to_tell": 1}, "mean_difference": 0.75, "mean_absolute_difference_as_percent_of_the_mean_size": 8.6}, "B2GP-PLYP-D3(BJ) against ωB97M-V": {"on_each_pair's_order": {"agree": 9, "disagree": 0, "too_close_to_tell": 1}, "mean_difference": 0.656, "mean_absolute_difference_as_percent_of_the_mean_size": 7.5}, "CCSD(T) against ωB97M-V": {"on_each_pair's_order": {"agree": 3, "disagree": 0}, "mean_difference": 0.283, "mean_absolute_difference_as_percent_of_the_mean_size": 3.4}}}, {"quantity": "the threshold at 0 K of dissociative attachment, with the electron on what remains, in eV"}]}